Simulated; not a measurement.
{"step": "CCHCHCHCHC* + O* → CCHCHCCHC* + OH*", "face": "Rh(111)", "about": "Part of a network of reactions for the thermal atomic layer deposition of Rh on itself. The slab was cut from the crystal at rev-vdW-DF2's lattice (a = 3.811 Å), and is 6.6 Å thick, with its lowest 50% of atoms held. In rev-vdW-DF2's tests of this slab with Cl, CO and an adatom, a finer k-mesh than the energies' moved an energy of adsorption by up to 0.01 eV (0.6%), a wider cell (where the site was the same) by 0.04 eV (2.1%), and more held layers by 0.06 eV (3.0%), where the percentages are of those energies' mean size. The clean slab has no moment in rev-vdW-DF2, but r²SCAN+rVV10 has a magnetic state that is 3 meV an atom lower, which isn't used.", "method": "Plane-wave PAW DFT in our DFT code. rev-vdW-DF2 made the structures and vibrations, from starts that learned potentials proposed, and r²SCAN+rVV10, optB88-vdW and RPBE are single points on those structures. optB88-vdW is close kin to rev-vdW-DF2, so their agreement shows little, and RPBE has no dispersion, so it binds large fragments too weakly. A star marks what is adsorbed. Each fragment is alone in its cell on a clean face, where a film that grows is crowded and rough. Energies are electronic, with no zero-point energy unless they say so. The slab is Rh64, with its lowest 32 atoms held, in a cell of 1.01 nm² by 25 Å, with a dipole correction. Its k-mesh is 2×2 shifted for structures and 3×3 shifted for energies, which are extrapolated from a Gaussian smearing of 0.2 eV. Each energy had a search for lower electronic states. rev-vdW-DF2's also tested for a magnet, and the other methods have spin only where it found one. Wavenumbers are with the slab held still, so by the reduced mass the stretch of a bond to one of its atoms is too low, by up to about half where that atom is much the lighter. Reactants and products are each at their lowest found, and apart, from runs that aren't among those timed here. Atoms count as bonded within 1.22 times the sum of their covalent radii plus 0.1 Å, and hollows of different stacking aren't told apart.", "search": "The learned potential PET-MAD began 18 scans and 40 guesses with the bonds half made, and refined the lowest, which it also tried at 24 other places. Another learned potential climbed from 32 copies of the lowest tops. DFT tried 4 of the lowest paths, and a lower one may exist. Moves between sites and conformers are taken to be faster than the step. One calculator jumped between all these structures, which is the likely cause of any warning on its trajectory's energy.", "known_errors": ["Against 15 barriers of small molecules on Ru, Rh, Ir and NiAl, derived from measurements (three are those of functionals that match molecular beams, one of them RPBE), the mean absolute error was 0.41 eV (46% of the mean size) in rev-vdW-DF2, 0.50 (55%) in r²SCAN+rVV10, 0.35 (39%) in optB88-vdW and 0.16 (18%) in RPBE. On average rev-vdW-DF2 put the 7 from the gas 0.56 eV (77%) too low, the 5 splittings on the surface 0.29 eV (31%) too low and the 3 recombinations 0.28 eV (22%) too high. In rev-vdW-DF2, 29 differences between them of over 0.2 eV (0.87 on average) were 58% off, and 86% had the right sign. So rev-vdW-DF2 missed our pass mark (0.2 eV and 25%, with differences under 50% off and 85% right in sign). RPBE met it. Trends between faces are barely tested. No measured case had a halogen, a precursor or a large ligand, or was on Mo or a silicide.", "A random 162 steps were searched again on PET-MAD alone, about three times as hard and from another seed. In rev-vdW-DF2 its top was over 0.1 eV lower (about 14% of a typical barrier) in 24, and that much higher in 11. Only 10 of the lower ones were converged saddles that lead to the products, and those were at most 0.5 eV lower.", "As a test of the program alone, VASP made r²SCAN+rVV10 single points on the same structures for 1099 steps of smaller fragments without spin. Its barriers differed from our DFT code's by a mean 0.004 eV (0.6% of their mean size), and by at most 0.03."], "outcome": "The top is a saddle that was converged on DFT's forces, with a negative curvature along its mode. DFT relaxations from its two sides gave the structures before and after it. Those could stop at 0.05 eV/Å, so either may be a shelf and no true minimum.", "top_above_the_reactants_eV": {"rev-vdW-DF2": 1.36, "r²SCAN+rVV10": 1.5, "optB88-vdW": 1.37, "RPBE": 1.31, "range": "0.19 eV, 14% of their mean size (0.14 eV without RPBE)"}, "reaction_energy_eV": {"rev-vdW-DF2": 0.44, "r²SCAN+rVV10": 0.37, "optB88-vdW": 0.54, "RPBE": 0.59, "range": "0.22 eV, 45% of their mean size (0.17 eV without RPBE)", "signs": "agree"}, "rates": {"about": "By transition-state theory, at kT/h over the highest in free energy of the top and the two sides, with no tunnelling, diffusion or count of equivalent paths. Where two fragments meet, a constant is per site, and is to be multiplied by both coverages. The adsorbate's atoms vibrate harmonically on a rigid slab, with imaginary modes and those under 50 cm⁻¹ raised to that, which understates the entropy of what is loosely bound.", "°C": [200, 300, 400], "forward": {"rev-vdW-DF2_zero_point_change_to_the_top_eV": -0.19, "rev-vdW-DF2_prefactor_over_the_top_at_300_°C_per_s": "2.0e+13", "log10_rate_constant_per_s": {"rev-vdW-DF2": [0.7, 3.0, 4.6], "r²SCAN+rVV10": [-0.8, 1.8, 3.6], "optB88-vdW": [0.6, 2.9, 4.5], "RPBE": [1.2, 3.4, 5.0], "range": [2.0, 1.6, 1.4], "range_without_RPBE": [1.5, 1.2, 1.0]}}, "backward": {"rev-vdW-DF2_zero_point_change_to_the_top_eV": -0.11, "rev-vdW-DF2_prefactor_over_the_top_at_300_°C_per_s": "7.1e+12", "log10_rate_constant_per_s": {"rev-vdW-DF2": [4.3, 5.8, 6.8], "r²SCAN+rVV10": [2.0, 3.9, 5.2], "optB88-vdW": [5.2, 6.5, 7.5], "RPBE": [6.3, 7.5, 8.3], "range": [4.3, 3.6, 3.1], "range_without_RPBE": [3.2, 2.6, 2.3]}}}, "in_rev-vdW-DF2": {"apart": {"CCHCHCHCHC*": "C to 3 Rh (×2); C to 1 Rh (×4)", "O*": "O to 3 Rh", "CCHCHCCHC*": "C to 3 Rh (×3); C to 1 Rh (×3)", "OH*": "O to 3 Rh"}, "along_the_path": {"before": {"eV_against_the_top_on_the_structures_mesh": -0.77, "parting_C6–H7_Å": 1.11, "forming_H7–O11_Å": 2.14, "bonded": "C to 3 Rh (×2); C to 1 Rh (×2); O to 3 Rh"}, "top": {"eV_against_the_top_on_the_structures_mesh": 0.0, "parting_C6–H7_Å": 1.39, "forming_H7–O11_Å": 1.25, "bonded": "C to 3 Rh (×2); C to 1 Rh (×2); O to 3 Rh"}, "after": {"eV_against_the_top_on_the_structures_mesh": -0.62, "parting_C6–H7_Å": 3.28, "forming_H7–O11_Å": 0.97, "bonded": "C to 3 Rh (×2); C to 1 Rh (×2); O to 3 Rh"}}, "at_the_top": {"bonds_to_the_slab_Å": {"C1–Rh(s)": [1.98, 1.98, 2.02], "C6–Rh(s)": [2.12], "C8–Rh(s)": [2.29], "C10–Rh(s)": [1.95, 1.99, 2.01], "O11–Rh(s)": [2.03, 2.08, 2.39]}, "own_bonds_Å": {"C1–C2": 1.43, "C2–C4": 1.38, "C4–C6": 1.43, "C6–H7": 1.39, "C6–C8": 1.45, "C8–C10": 1.43, "H7–O11": 1.25}, "bader_charge_e": -1.22, "bader_charges_e": {"C1": -0.33, "C2": -0.01, "C4": 0.0, "C6": -0.22, "C8": -0.05, "C10": -0.34, "O11": -0.84}, "work_function_eV": {"clean": 5.43, "with_it": 4.78}, "d_band_centre_of_the_bonded_atoms_when_clean_eV": -1.77, "largest_move_of_a_slab_atom_Å": 0.2, "wavenumbers_cm-1": "1482i 114 215 228 288 317 344 384 400 436 468 493 504 518 546 616 715 739 793 880 987 1046 1103 1114 1129 1184 1227 1297 1379 1426 3011 3038 3085", "structure_Å": "C1 0.00 0.00 1.32; C2 -0.14 0.16 2.73; H3 -0.22 -0.71 3.40; C4 -0.22 1.47 3.15; H5 -0.41 1.73 4.20; C6 0.02 2.47 2.16; H7 1.39 2.65 2.00; C8 -0.53 3.82 2.17; H9 -1.21 4.16 2.95; C10 0.03 4.74 1.23; O11 2.49 3.02 1.52; Rh(s) -1.37 -0.69 0.08; Rh(s) 1.39 -0.70 0.09; Rh(s) 0.00 1.68 0.19; Rh(s) -1.40 3.97 0.06; Rh(s) 1.43 4.00 0.02; Rh(s) 0.00 6.36 0.12; Rh(s) 2.75 1.66 0.03; Rh(s) 4.08 4.00 0.04"}}, "run_times": ["a search for a fragment's poses with the learned potential PET-MAD (74 atoms): 616 s on 16 vCPUs (AMD EPYC).", "a search for a step's saddles with the learned potential PET-MAD (75 atoms): 1,143 s on 16 vCPUs (Intel Xeon).", "rev-vdW-DF2 search for a saddle and its ends in our DFT code, with the learned potential PET-MAD choosing the steps, 2 runs (75 atoms): 756 to 1,072 s each on 16 vCPUs (Intel Xeon).", "rev-vdW-DF2 relaxation of a slab in our DFT code (64 atoms): 27 s on 16 vCPUs (AMD EPYC).", "rev-vdW-DF2 single point on a slab in our DFT code, with a search for lower electronic states, 3 runs (64 to 75 atoms): 18 to 331 s each on 16 vCPUs (AMD EPYC).", "r²SCAN+rVV10 single point on a slab in our DFT code, with a search for lower electronic states, 2 runs (64 to 75 atoms): 101 to 153 s each on 16 vCPUs (AMD EPYC).", "optB88-vdW single point on a slab in our DFT code, with a search for lower electronic states, 2 runs (64 to 75 atoms): 40 to 79 s each on 16 vCPUs (AMD EPYC).", "RPBE single point on a slab in our DFT code, with a search for lower electronic states, 2 runs (64 to 75 atoms): 29 to 42 s each on 16 vCPUs (AMD EPYC).", "searches for saddles and their ends with a learned potential, and not DFT (75 atoms): 15 s on one shared H100.", "rev-vdW-DF2 force constants of an adsorbate by finite differences in our DFT code, 2 runs (75 atoms): 600 to 603 s each on 16 vCPUs (AMD EPYC, Intel Xeon)."]}